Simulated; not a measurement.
{"formula": "ZrNbCo2", "space_group": "P2_1/m", "property": "magnetocrystalline anisotropy and orbital moments", "method": {"name": "r²SCAN with spin–orbit coupling, in the projected form, by second variation, summed by tetrahedra, without the spins' canting", "program": "dft", "known_error": "On 20 ferromagnetic metals in our tests, given their measured structures and orders, it had the measured easy direction for 16 and the anisotropy constant within a factor of two for 10, but another order can reverse its sign. r²SCAN has no unique form for spins that can tilt. On 60 random magnets with small cells, in the DFT code but with smearing, older PAW data and coarser k-meshes, the spin–orbit part in its multicollinear form, which we trust less, differed from the projected form's by a median of 21%, and had the other sign for 6."}, "notes": ["The anisotropy is for 0 K, and includes the dipolar energy. We haven't tested the orbital moments against measurements.", "The remaining notes are on the crystal's structure and ground state.", "r²SCAN puts the magnetic metals Cr, Fe and Co too low in energy beside many of their compounds, so one that has been made can seem unstable, most of all where that element is among its competing phases.", "r²SCAN can give a metal moments that are too large, or that the real one lacks, and can choose the wrong order."], "structure": {"cell": {"a": 5.132, "b": 4.045, "c": 6.229, "beta": 108.56}, "sites": [["Zr", "2e", 0.2181, 0.25, 0.4246], ["Nb", "2e", 0.2244, 0.25, 0.9289], ["Co", "2e", 0.6681, 0.25, 0.2746], ["Co", "2e", 0.6836, 0.25, 0.8176]], "relaxed_in": "r²SCAN", "starting_structure": "a calculated one from the Alexandria database"}, "values": {"anisotropy_constant_MJ_per_m3": 0.24, "anisotropy_energy_meV_per_magnetic_atom": 0.046, "easy_axis": "[0.06 0 1]", "hard_axis": "b", "direction_is_clear_of_the_k_point_error": true, "orbital_moments_μB": {"spins along [0.06 0 1]": {"Zr": -0.001, "Nb": 0.0, "Co1": 0.033, "Co2": 0.039}, "spins along [1 0 0.23]": {"Zr": -0.01, "Nb": -0.011, "Co1": 0.039, "Co2": 0.039}}}, "ground_state": {"method": "r²SCAN", "program": "dft", "energy_above_hull_meV_per_atom": 77, "magnetic_order": "antiferromagnetic"}, "notes_on_the_results": {"notes": ["In the calculated order, spins are opposed in all of the Co1–Co2 pairs at 2.65 Å and in none at 2.87 Å. An element's sites are numbered as they come in the structure. The real crystal's pattern can be another.", "Spin–orbit coupling is added to the collinear state by second variation. In r²SCAN the spin moments within atomic spheres are Zr ±0.07, Nb ±0.15, Co1 ±0.92, Co2 ±1.00 μB.", "The easiest direction is [0.06 0 1]. Spins along [1 0 0.23] cost 0.046 meV per magnetic atom more, and along b, the hardest, 0.066. The barrier between the first two is K = 0.243 MJ/m³, to within about 0.057 from the k-points and how they are summed.", "In meV per magnetic atom, the energy along [1 0 0.23] less that along [0.06 0 1] is made of +0.043 from spin–orbit coupling in second variation with smearing, +0.001 from removing the smearing and +0.003 from the dipolar fields between the atoms (without a sample's shape). Half the change in each element's spin–orbit energy is Zr +0.001, Nb +0.001, Co +0.040. That splits what two elements cause together equally between them, and would add up to the first part if second order were exact.", "Orbital moments are means over a site's atoms, projected on orthogonalised (Löwdin) atomic orbitals, in second variation, and positive where parallel to the atom's spin.", "The dipolar part is summed over the spin density of the run without spin–orbit coupling. It leaves out each atom's field on itself, taking an atom to be all the points that lie nearest to it. With touching spheres as the atoms, it would be +0.002 meV per magnetic atom, in place of +0.003.", "In its projected form, r²SCAN sees the spin density only along the direction that is being tested, so a tilt of the spins away from that direction has no exchange field. Symmetry lets the spins cant when they lie along some of these directions. The projected form leaves out the energy of that canting, which can exceed the whole anisotropy, and reverse its sign.", "The finest k-mesh has 9,450 points. The directions' energies are summed on it by tetrahedra, which have no smearing but converge more slowly with the k-mesh. The density, the spin and orbital moments and the elements' shares have a Gaussian smearing of 0.1 eV. The PAW data and the cutoff, of 561 eV, are the defaults of the DFT code."]}, "run_times": {"this_property": ["r²SCAN single point (8 atoms, 350 k-points, spin-polarised): 70 s on 8 vCPUs (Intel Xeon).", "NumPy and SciPy, dipolar sum over the spin density: 4 s on 8 vCPUs (Intel Xeon).", "r²SCAN single point with force-theorem magnetic anisotropy, continued from the converged state, 2 runs (8 atoms, 350 k-points, spin-polarised): 12 min (2,800-point k-mesh for the non-self-consistent bands) and 24 min (9,450-point k-mesh for the non-self-consistent bands) on 8 vCPUs (Intel Xeon).", "Together these used 4.9 vCPU-hours."]}}